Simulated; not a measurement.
{"formula": "Cs2PbCrBr6", "space_group": "I4/mmm", "property": "magnetic ground state among collinear orders", "method": {"name": "r²SCAN+U+rVV10 (U = 1 eV on Cr)", "program": "dft", "known_error": "On oxides and halides with a U in our tests, it told rightly whether a magnet has a net moment or is an antiferromagnet in 158 of 184, missed measured ordered moments by 0.3 μB on average, and gave an order to 10 of 11 that really have none. Its competing phases and elements may have used any of our builds. Put on one zero, their energies agreed within 0.13 meV per atom in nine of ten, but about one magnetic run in fifty ended in another state."}, "notes": ["The moments are spins alone, and a site's is that within a sphere whose radius is about 0.4 of its atom's shortest bond.", "The values with spin–orbit coupling rest on a further run, with no atom moved and the spins started along c. All the others leave it out.", "In our tests on five chlorides and bromides, the gap in r²SCAN with a U was up to 1.5 eV too narrow.", "With a U, an order of the d orbitals can distort a crystal far more than it really does."], "caution": "Some of these results are doubtful; see the notes after them.", "structure": {"cell": {"a": 7.976, "c": 10.986}, "sites": [["Cs", "4d", 0, 0.5, 0.25], ["Pb", "2a", 0, 0, 0], ["Cr", "2b", 0, 0, 0.5], ["Br", "4e", 0, 0, 0.2693], ["Br", "8h", 0.2611, 0.2611, 0]], "relaxed_in": "r²SCAN+U+rVV10 (U = 1 eV on Cr)", "starting_structure": "a calculated one from the Alexandria database"}, "values": {"magnetic_order": "antiferromagnetic", "kind_of_order_is_decided_in_this_method": false, "net_moment_μB_per_formula_unit": 0.0, "site_moments_μB": {"Cr": [3.55, -3.55]}, "with_spin_orbit": {"sizes_of_spin_moments_μB": {"Cr": 3.55}}, "without_it_on_the_same_k_points": {"sizes_of_spin_moments_μB": {"Cr": 3.55}}, "list_of_orders_from_another_structure_or_filling": [{"order": "the ground state's order (spins opposed in all of the Cr–Cr pairs at 7.87 Å)", "energy_meV_per_magnetic_atom": -0.3}, {"order": "spins opposed in half of the Cr–Cr pairs at 7.87 Å", "energy_meV_per_magnetic_atom": -0.1}, {"order": "parallel spins", "energy_meV_per_magnetic_atom": 0}]}, "ground_state": {"method": "r²SCAN+U+rVV10", "program": "dft", "energy_above_hull_meV_per_atom": 34}, "notes_on_the_results": {"notes": ["By their coarse meshes of k-points, the list's energies can be several meV off.", "The runs in the list of orders had another structure, spin state or filling of the orbitals than the ground state, so their energies don't measure the coupling of its spins.", "The crystal's relaxation began in space group Fm-3m with 10 atoms in the primitive cell, and didn't keep that symmetry.", "The magnetic order is undecided, since the lowest states are too close to rank with confidence. One of them has a net moment of 4.0 μB per formula unit, and the values are for another. Spins are opposed in all of the Cr–Cr pairs at 7.87 Å and in none at 7.98 Å. The spins form alternating (001) layers, 5.5 Å apart. In the usual cubic axes of the undistorted crystal, they are (100) layers. With its spins parallel, the net moment is 4.00 μB per formula unit, which counts the spin outside the spheres too. The spins lie 7.9 Å or more apart and hardly couple, so they would be paramagnetic at all but the lowest temperatures.", "This is the lowest state found from 11 collinear starts. The list's distances and energies, per Cr, are from rougher runs with fewer k-points, on one structure close to the final one. With the two compared states relaxed and with the full k-points, this state lies 0.5 meV per Cr below parallel spins.", "The starting structure's symmetry leaves electrons in a partly filled degenerate level, so strains that split it were tried too, and led to this state.", "Parallel spins gain 65 meV per Cr on leaving the crystal's symmetry, under which the electrons share a degenerate level's orbitals equally. That comes from filling some of those orbitals rather than others, together with the distortion, and mostly from the filling if the atoms hardly move. The comparison of the orders allows for it.", "The electrons with a U may settle in several states, and this is the lowest that a search found in this cell. The orbitals with a U have less symmetry than the starting structure, and the atoms were free to follow."]}}